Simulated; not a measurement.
{"formula": "Bi11Co2O20", "space_group": "P1", "property": "orbital make-up of the electronic states", "method": {"name": "r²SCAN+U (U = 2.3 eV on Co), with Löwdin's projections of the states", "program": "our DFT code", "known_error": "In our tests on eleven compounds of Cr to Ni, VASP's U, which acts on other orbitals than our DFT code's, gave the d states 1 to 9 points more of the valence edge, in one made the lowest empty state another band's, and moved the d states' centre up by up to 0.4 eV and the anion's p down by up to 0.6 in the five where those were compared, while another choice of orbitals often changes a share by 10 to 60% of itself."}, "notes": ["Our DFT code projects the states on free atoms' orbitals, made orthogonal by Löwdin's method, and our own script averages over energy, so counts and shares are approximate.", "A shell's centre is the mean energy of the middle 80% of its filled states, over all its element's atoms, and its marks are the means around their 10% and 90% points. Its count includes its share of the bonds, so a formally empty shell has one too.", "What a shell has below the lowest energy that is counted, as in the 2s bands of N, O and F, is left out, so its count can be short.", "Energies are from the valence-band top, and states are counted down to −12 eV, or −17 for Bi 6s. A shell may have gaps between its marks, so its centre is a mean and needn't be a level. Weight in a distant band can pull a mark far out, and the centre too.", "The U lowers the filled states of the shell that it acts on and raises the empty ones, so these figures depend on its size.", "The shares of the highest filled and the lowest empty state are means over any states that are degenerate with them. Those within 0.3 eV can differ, since a flatter band nearby can outweigh that state.", "The rest of the states lies in shells that aren't named, such as most elements' outer s, or in no orbital, as between the atoms. Most metals' empty p shells aren't projected on, so their neighbours' counts and shares take in part of that weight.", "These states are calculated without spin–orbit coupling, which would split Bi 6p.", "The remaining notes are on the crystal's structure and ground state.", "In our tests on oxides, the gap in r²SCAN with a U missed measured ones by 0.5 eV on average, and was about as often too wide as too narrow.", "r²SCAN+U can choose the wrong magnetic order, or give one to a crystal that really has none."], "caution": "The crystal's structure or ground state is in some doubt; see the notes after the results.", "structure": {"cell": {"a": 9.008, "b": 8.832, "c": 8.599, "alpha": 108.86, "beta": 108.87, "gamma": 110.3}, "sites": [["Bi", "1a", 0, 0, 0], ["Bi", "1a", -0.0145, 0.6416, 0.3332], ["Bi", "1a", 0.1562, 0.1452, 0.6903], ["Bi", "1a", 0.1989, 0.5405, 0.0539], ["Bi", "1a", 0.2898, 0.8361, 0.8247], ["Bi", "1a", 0.3659, 0.0434, 0.3891], ["Bi", "1a", 0.6208, 0.6672, -0.0008], ["Bi", "1a", 0.6521, 0.8225, 0.477], ["Bi", "1a", 0.701, 0.1889, 0.8816], ["Bi", "1a", 0.8025, 0.4956, 0.6784], ["Bi", "1a", 0.8578, 0.1871, 0.3398], ["Co", "1a", 0.345, 0.4348, 0.5166], ["Co", "1a", 0.5001, 0.3642, 0.2126], ["O", "1a", 0.1053, 0.9522, 0.8012], ["O", "1a", 0.1248, 0.221, 0.4245], ["O", "1a", 0.141, 0.7069, 0.9349], ["O", "1a", 0.0853, 0.604, 0.5613], ["O", "1a", 0.2385, 0.7121, 0.3091], ["O", "1a", 0.2569, 0.9856, 0.5777], ["O", "1a", 0.3549, 0.4227, 0.3047], ["O", "1a", 0.3963, 0.5978, 0.7572], ["O", "1a", 0.4477, 0.353, -0.0106], ["O", "1a", 0.5078, 0.3455, 0.5995], ["O", "1a", 0.4907, 0.7382, 0.1733], ["O", "1a", 0.501, 0.1651, 0.2135], ["O", "1a", 0.6155, 0.0754, 0.5494], ["O", "1a", 0.7181, 0.5681, 0.3886], ["O", "1a", 0.7495, 0.9651, 0.0706], ["O", "1a", 0.7821, 0.7239, 0.8169], ["O", "1a", 0.8597, 0.45, 0.9216], ["O", "1a", 0.8707, 0.9553, 0.4428], ["O", "1a", 0.8812, 0.0972, 0.8335], ["O", "1a", 0.8989, 0.3446, 0.1873]], "relaxed_in": "r²SCAN+U (U = 2.3 eV on Co)", "starting_structure": "a calculated one from the Materials Project"}, "values": {"filled_shells": {"Bi 6s": {"electrons_per_atom": 1.7, "centre_eV": -8.29, "lower_mark_eV": -10.1, "upper_mark_eV": -1.2}, "Bi 6p": {"electrons_per_atom": 1.4, "centre_eV": -3.49, "lower_mark_eV": -5.3, "upper_mark_eV": -1.3}, "Co 3d": {"electrons_per_atom": 6.8, "centre_eV": -4.84, "lower_mark_eV": -6.6, "upper_mark_eV": -1.2}, "O 2p": {"electrons_per_atom": 5.0, "centre_eV": -2.54, "lower_mark_eV": -5.6, "upper_mark_eV": -0.8}}, "shares_within_0.3_eV_of_the_valence_band_top_percent": {"O 2p": 75, "Bi 6s": 11, "Co 3d": 7, "Bi 6p": 5, "the rest": 2}, "shares_within_0.3_eV_of_the_conduction_band_bottom_percent": {"Co 3d": 67, "O 2p": 26, "Bi 6p": 4, "Bi 6s": 1, "the rest": 2}, "shares_of_the_highest_filled_state_percent": {"O 2p": 77, "Bi 6s": 14, "Bi 6p": 5, "Co 3d": 2, "the rest": 2}, "shares_of_the_lowest_empty_state_percent": {"Co 3d": 59, "O 2p": 31, "Bi 6p": 6, "Bi 6s": 1, "the rest": 2}, "other_spins_edge_below_the_valence_band_top_eV": 0.07, "other_spins_edge_above_the_conduction_band_bottom_eV": 0.17, "top_and_bottom_have_opposite_spins": false}, "ground_state": {"method": "r²SCAN+U", "program": "our DFT code", "energy_above_hull_meV_per_atom": 53, "magnetic_order": "ferrimagnetic", "kind_of_order_is_decided_in_this_method": false}, "notes_on_the_results": {"notes": ["The remaining notes are on the crystal's structure and ground state.", "The crystal's relaxation moved far from the starting structure.", "The magnetic order is undecided, since the lowest states are too close to rank with confidence.", "The gap depends on the order: in r²SCAN+U and on the same k-points, another state, with opposed spins and no net moment, has a gap that is 0.08 eV wider.", "The electrons with a U may settle in several states, and this is the lowest that a search found in this cell."]}, "run_times": {"this_property": ["Our DFT code, r²SCAN+U single point with density of states (33 atoms, 4×4×4 k-mesh, 8×8×8 k-mesh for the density of states, spin-polarised): 11 min on 16 vCPUs (AMD EPYC)."]}}